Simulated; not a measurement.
{"formula": "CuGaSe2", "space_group": "I-42d", "property": "sound speeds, the Debye temperature, and rough estimates of the thermal conductivity", "method": {"name": "Christoffel's equation for sound, starting from the crystal as relaxed in r²SCAN", "program": "dft", "run_in": "r²SCAN", "by_quantity": ["Debye temperature, longitudinal speed of sound, transverse speed of sound: r²SCAN, from the elastic constants"], "in_general": "The elastic constants, from strained cells in the ground state's own method, give the speeds and the Debye temperature. Cahill's model gives the conductivity of a glass, and Slack's formula a rough one for the crystal, with no scattering calculated and the anharmonicity guessed from Poisson's ratio. In our test on 51 measured crystals, with r²SCAN's elastic constants, Slack's was typically off by a factor of 2.6, either way. The ground state's own program gives the stresses. Our own scripts fit the elastic constants to them, and apply the published formulas."}, "values": {"longitudinal_sound_speed_of_a_polycrystal_in_km/s": 4.51, "shear_sound_speed_of_a_polycrystal_in_km/s": 2.41, "Debye_mean_of_the_sound_speeds_in_km/s": 2.67, "highest_sound_speed_in_any_direction_in_km/s": 4.82, "lowest_sound_speed_in_any_direction_in_km/s": 1.9, "acoustic_impedance_of_a_polycrystal_in_MRayl": 25.0, "Debye_temperature_from_the_elastic_constants_in_K": 284, "least_lattice_thermal_conductivity_at_300_K_by_Cahill's_model_in_W/(m_K)": 0.62, "lattice_thermal_conductivity_at_300_K_by_Slack's_formula_in_W/(m_K)": 3.8}, "structure": {"cell": {"a": 5.608, "c": 11.097}, "sites": [["Cu", "4a", 0, 0, 0], ["Ga", "4b", 0, 0, 0.5], ["Se", "8d", 0.2464, 0.25, 0.125]], "relaxed_in": "r²SCAN", "starting_structure": "a measured one from the Crystallography Open Database"}, "notes_on_the_results": {"notes": ["Sound, from the elastic constants by the DFT code's r²SCAN: in a polycrystal 4.51 km/s lengthwise and 2.41 in shear, from a bulk modulus of 69.8 GPa, a shear modulus of 32.3 GPa and a density of 5.54 g/cm³. Its acoustic impedance is 25.0 MRayl.", "The three waves' speeds in km/s are 4.17, 2.83 and 2.82 along a; 4.18, 2.82 and 2.82 along c. Over all directions they range from 1.90 to 4.82.", "Debye temperature: 284 K, from a mean speed of 2.67 km/s, which is over the single crystal's directions and weights the slowest waves most.", "Cahill's model gives 0.62 W/(m K) at 300 K for the conductivity that its lattice would have as a glass, which is roughly the least that it could have.", "Slack's formula gives 3.8 W/(m K) at 300 K, for 8 atoms in the primitive cell and a Grüneisen parameter of 1.77, which is only guessed from Poisson's ratio, 0.30. No scattering of phonons was calculated."]}, "run_times": {"this_calculation": ["r²SCAN relaxation in a fixed cell for the elastic constants, 4 runs (8 atoms, 288 k-points): from 28 s (4 steps) to 54 s (5 steps) on 16 vCPUs, summing to 2.8 min."]}}